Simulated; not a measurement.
{"formula": "C15H15MnN5O4", "space_group": "P-1", "property": "magnetic ground state among collinear orders", "method": {"name": "r²SCAN+rVV10", "program": "dft", "known_error": "On insulators without a U in our tests, it told rightly whether a magnet has a net moment or is an antiferromagnet in 124 of 135, missed measured ordered moments by 0.4 μB on average, and gave an order to 9 of 22 that really have none. Its competing phases and elements may have used any of our builds. Put on one zero, their energies agreed within 0.13 meV per atom in nine of ten, but about one magnetic run in fifty ended in another state."}, "notes": ["The moments are spins alone, and a site's is that within a sphere whose radius is about 0.4 of its atom's shortest bond.", "Without a U, the gap in r²SCAN+rVV10 of a compound with moments on an open d shell can be several times too narrow."], "caution": "Some of these results are doubtful; see the notes after them.", "structure": {"cell": {"a": 8.27, "b": 9.027, "c": 10.628, "alpha": 95.36, "beta": 92.73, "gamma": 107.25}, "sites": [["Mn", "2i", 0.1692, 0.3942, 0.3167], ["C", "2i", 0.0442, 0.8049, 0.5343], ["C", "2i", 0.0175, 0.7097, 0.9513], ["C", "2i", 0.0483, 0.1374, 0.8741], ["C", "2i", 0.0533, 0.7766, 0.077], ["C", "2i", 0.1541, 0.8617, 0.4287], ["C", "2i", 0.1124, 0.6168, 0.8875], ["C", "2i", 0.1799, 0.1187, 0.9507], ["C", "2i", 0.2063, 0.1874, 0.0758], ["C", "2i", 0.2588, 0.5803, 0.9274], ["C", "2i", 0.2904, 0.4915, 0.8241], ["C", "2i", 0.3383, 0.177, 0.1669], ["C", "2i", 0.4225, 0.6565, 0.3418], ["C", "2i", 0.4442, 0.8605, 0.7267], ["C", "2i", 0.4146, 0.2115, 0.6346], ["C", "2i", 0.4523, 0.0888, 0.162], ["O", "2i", 0.0744, 0.8799, 0.6413], ["O", "2i", 0.0796, 0.3228, 0.4906], ["O", "2i", 0.3527, 0.6104, 0.2321], ["O", "2i", 0.3575, 0.5898, 0.4366], ["N", "2i", 0.0586, 0.5536, 0.7675], ["N", "2i", 0.1099, 0.272, 0.122], ["N", "2i", 0.1687, 0.4786, 0.731], ["N", "2i", 0.3678, 0.272, 0.2763], ["N", "2i", 0.4996, 0.7524, 0.6616], ["H", "2i", 0.0255, 0.0822, 0.7773], ["H", "2i", 0.1365, 0.9711, 0.4041], ["H", "2i", 0.157, 0.7592, 0.1341], ["H", "2i", 0.1259, 0.7762, 0.3452], ["H", "2i", 0.1471, 0.4186, 0.6406], ["H", "2i", 0.2872, 0.8867, 0.4622], ["H", "2i", 0.2582, 0.0495, 0.9147], ["H", "2i", 0.3293, 0.6117, 0.0191], ["H", "2i", 0.3331, 0.889, 0.6923], ["H", "2i", 0.3191, 0.2473, 0.5811], ["H", "2i", 0.3911, 0.4395, 0.8115], ["H", "2i", 0.3664, 0.171, 0.7226], ["H", "2i", 0.4467, 0.685, 0.5758], ["H", "2i", 0.4358, 0.1142, 0.5759], ["H", "2i", 0.4569, -0.001, 0.0893]], "relaxed_in": "r²SCAN+rVV10", "starting_structure": "a measured one from the Crystallography Open Database"}, "values": {"magnetic_order": "antiferromagnetic", "kind_of_order_is_decided_in_this_method": false, "net_moment_μB_per_formula_unit": 0.0, "site_moments_μB": {"Mn": [4.14, -4.14]}, "list_of_orders": [{"order": "spins opposed in all of the Mn–Mn pairs at 5.43 Å, all at 6.26 Å, none at 7.78 Å and none at 8.25 Å", "energy_meV_per_magnetic_atom": -0.1}, {"order": "the ground state's order (spins opposed in all of the Mn–Mn pairs at 5.43 Å, all at 6.26 Å, all at 7.78 Å and all at 8.25 Å)", "energy_meV_per_magnetic_atom": -0.1}, {"order": "spins opposed in all of the Mn–Mn pairs at 5.43 Å, none at 6.26 Å, none at 7.78 Å and none at 8.25 Å", "energy_meV_per_magnetic_atom": -0.1}, {"order": "spins opposed in all of the Mn–Mn pairs at 5.43 Å, none at 6.26 Å, all at 7.78 Å and all at 8.25 Å", "energy_meV_per_magnetic_atom": -0.1}, {"order": "parallel spins", "energy_meV_per_magnetic_atom": 0}]}, "ground_state": {"method": "r²SCAN+rVV10", "program": "dft", "energy_above_hull_meV_per_atom": 192}, "notes_on_the_results": {"notes": ["By their coarse meshes of k-points, the list's energies can be several meV off.", "The lowest orders that were compared lie within 1 meV per magnetic atom of each other, so in this method the crystal would order only below about 10 K, if at all, unless other pairs of spins couple more strongly.", "The crystal's relaxation moved far from the starting structure.", "Its volume ends 7% smaller than in the measured structure from which it began. The calculation leaves out thermal and zero-point expansion.", "The magnetic order is undecided, since the lowest states are too close to rank with confidence. One of them has a net moment of 5.0 μB per formula unit, and the values are for another. Spins are opposed in all of the Mn–Mn pairs at 5.43 Å and in all at 6.26 Å. The spins form alternating (001) layers, 3.9 to 6.7 Å apart.", "This is the lowest state found from 21 collinear starts. The list's distances and energies, per Mn, are from rougher runs with fewer k-points, on the structure relaxed from parallel spins. With the full k-points, and relaxed only where that promised a gain, this state lies 0.1 meV per Mn below parallel spins. Relaxing this order promised next to no gain, so its structure is the one to which the parallel start relaxed. The gap depends on the order: in r²SCAN+rVV10 and on the same k-points, another state, with a net moment of 5.0 μB per formula unit, has a gap that is 0.08 eV narrower. The list leaves out further states, from −0.1 up."]}}